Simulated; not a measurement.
{"material": "P6/mmm La₁₀Si₈O₃(10-10) on Cmcm YGe(010)", "family": "joints between two conductors", "design": {"substrate": "YGe", "film": "La10Si8O3", "fit": 1}, "method": "One abrupt interface between two stoichiometric slabs in vacuum, at 0 K, with the film strained to the substrate. Indices are on the axes of each space group's standard setting. Each crystal was relaxed beforehand in r²SCAN+rVV10 in VASP. The learned potential PET-MAD ranked its faces and endings, and with D3 chose the arrangement, and but for magnetic metals and some other magnets set the film's thinning and inner displacements and each slab's far face, which DFT holds as they are. r²SCAN+rVV10 in our DFT code (PAW, 480 eV, dipole correction) relaxed up to 6 Å on each side of the interface, and the same atoms of each slab alone, for up to three pairs of endings. The values are those of the pair with the highest work of separation less the cost of its two cuts, which is the potential's less what the bare slabs gain in DFT.", "check_against_measurements": {"summary": "The works were compared with published values for 30 pairs. The 6 pairs of solid elements, whose values rest on estimated surface energies, were 0.27 J/m² off (root mean square), but the 24 of a metal on a carbide, nitride or boride, mostly measured as liquid drops and then raised by 28% (the median by which the solid metals' calculated surface energies exceed their liquids' measured surface tensions), were 1.3 J/m² too high on average, and their differences hardly beat predicting none (1.15 against 1.26 J/m²). The work functions of 41 faces, nearly all of elements, were 0.31 eV off, and 0.11 eV too low on average. Works between other compounds, and the distance, are unchecked. About a fifth of the library was added after this comparison: most of its magnets, ordered alloys and semimetals, every crystal of over 24 atoms, and those with Pr, Nd or a noble gas.", "properties": {"work of separation": {"bar": "missed, with an error in a change of 1.18 J/m², against a bar of 0.45 and 1.44 for predicting no change", "least_change_taken_as_resolved": "1.45 J/m²"}, "contact potential": {"bar": "missed, with an error in a change of 0.41 eV, against a bar of 0.30 and 0.82 for predicting no change", "least_change_taken_as_resolved": "0.45 eV"}}}, "warnings": ["Nothing tests how far the two crystals would react in time, or whether this interface could be grown. Other faces, endings or oxygen contents can give very different values."], "substrate": {"formula": "YGe", "space_group": "Cmcm", "lattice_lengths_A": [4.276, 10.685, 3.942], "face": "(010)", "cells_in_the_ending": 1, "outer_planes_before_relaxing": "Ge, Y at 0.6 Å, Y at 3.0 Å", "on_the_relaxed_bare_face": "each element's outermost atom lies at a depth of 0.0 Å for Ge and 0.2 Å for Y", "bare_work_function_eV": 4.4}, "film": {"formula": "La10Si8O3", "space_group": "P6/mmm", "lattice_lengths_A": [10.943, 10.943, 4.663], "face": "(10-10)", "cells_in_the_ending": 1, "outer_planes_before_relaxing": "La₂Si₂, Si at 1.2 Å, La at 2.0 Å, La₂O₂ at 2.7 Å", "on_the_relaxed_bare_face": "each element's outermost atom lies at a depth of 0.0 Å for La, 0.0 Å for Si and 2.4 Å for O", "note": "The lattice lengths are the unstrained crystal's, and the bare levels the strained film's.", "bare_work_function_eV": 3.0}, "fit": "2 cells of La₁₀Si₈O₃(10-10) on 6 of YGe(010), with [0001] along [201], in 101.2 Å² and 156 atoms; the film is strained by +1.4% and −2.2% in the plane and +0.4% along its normal", "values": {"work_of_separation_J_per_m2": 1.69, "shortest_distance_across_A": 2.5, "contact_potential_eV": -1.4}, "standard_errors": {}, "definitions": {"work_of_separation_J_per_m2": "The energy to part the interface into two relaxed slabs, with the film still strained.", "shortest_distance_across_A": "The shortest distance between an atom of the substrate and one of the film.", "contact_potential_eV": "The film's work function less the substrate's, on the bare faces that join."}, "search": ["the learned potential PET-MAD, with D3's dispersion, relaxed 48 placings of 6 pairs of endings, and has a work of separation of 1.91 J/m² for this one", "YGe ends, before relaxing and in one cell of its face, in Ge, Y at 0.6 Å, Y at 3.0 Å", "La₁₀Si₈O₃ ends, before relaxing and in one cell of its face, in La₂Si₂, Si at 1.2 Å, La at 2.0 Å, La₂O₂ at 2.7 Å"], "other_endings": ["in the same DFT with YGe ending in Y, Ge at 0.6 Å, Ge at 2.4 Å, Y at 3.0 Å, which ranks 0.07 J/m² behind: contact potential +0.40 eV and work of separation 1.60 J/m², with a bare work function of 2.60 eV for YGe and Si–Ge nearest across (its joined cell's furthest atom, of Si, moved 0.41 Å)", "in the same DFT with YGe ending in Y, Ge at 0.6 Å, Ge at 2.4 Å, Y at 3.0 Å and La₁₀Si₈O₃ ending in La₂Si₂O, La₂Si₂ at 2.0 Å, which ranks 0.13 J/m² behind: contact potential +0.40 eV and work of separation 1.54 J/m², with a bare work function of 2.60 eV for YGe, a bare work function of 3.01 eV for La₁₀Si₈O₃ and O–Y nearest across (its joined cell's furthest atom, of O, moved 0.61 Å)"], "bonding": "shortest distance across 2.50 Å (Si–Ge, the film's atom first); contacts within 1.17 times their covalent radii and 0.7 Å of both atoms' shortest: Si–Ge 4.0 per nm² at 2.50–2.51 Å, La–Ge 5.9 per nm² at 2.90–3.17 Å, Si–Y 2.0 per nm² at 3.07 Å, La–Y 2.0 per nm² at 3.37 Å", "structure": {"cell_A": [[3.942, 8.553, 0.0], [-7.884, 8.553, 0.0], [0.0, 0.0, 48.0]], "symbols": "Ge Y Y Ge Ge Y Y Ge Ge Y Y Ge Ge Y Y Ge Ge Y Y Ge Ge Y Y Ge Ge Y Y Ge Ge Y Y Ge Ge Y Y Ge Ge Y Y Ge Ge Y Y Ge Ge Y Y Ge Ge Y Y Ge Ge Y Y Ge Ge Y Y Ge Ge Y Y Ge Ge Y Y Ge Ge Y Y Ge La La Si Si O La La Si Si Si La La La O O La Si Si Si La La La La Si Si O La La Si Si Si La La La O O La Si Si Si La La La La Si Si O La La Si Si Si La La La O O La Si Si Si La La La La Si Si O La La Si Si Si La La La O O La Si Si Si La La", "substrate_atoms": 72, "positions_from_the_learned_potential_A": [[-2.96, 4.28, 7.27], [-0.99, 6.41, 7.5], [-2.96, 4.27, 10.09], [-0.99, 6.41, 10.71], [-2.96, 6.41, 12.48], [-0.99, 4.28, 13.05], [-2.96, 6.41, 15.44], [-0.99, 8.55, 16.01], [-2.97, 4.26, 17.8], [-0.97, 6.39, 18.29], [-2.81, 8.45, 20.91], [-0.97, 6.28, 21.03], [-2.96, 8.55, 7.27], [-0.99, 10.69, 7.5], [-2.96, 8.55, 10.09], [-0.99, 10.69, 10.71], [-2.96, 10.69, 12.48], [-0.99, 8.55, 13.05], [-2.96, 10.69, 15.44], [-0.99, 12.83, 16.01], [-2.95, 8.57, 17.8], [-0.98, 10.69, 18.39], [-2.9, 12.96, 20.82], [-0.98, 10.69, 21.26], [-2.96, 12.83, 7.27], [-4.93, 6.41, 7.5], [-2.96, 12.83, 10.09], [-4.93, 6.41, 10.71], [-2.96, 14.97, 12.48], [-0.99, 12.83, 13.05], [-2.96, 14.97, 15.44], [-4.93, 8.55, 16.01], [-2.99, 12.82, 17.82], [-4.95, 6.43, 18.3], [-6.97, 8.65, 21.22], [-4.95, 6.55, 21.03], [-6.91, 8.55, 7.27], [-4.93, 10.69, 7.5], [-6.9, 8.55, 10.09], [-4.93, 10.69, 10.71], [0.99, 2.14, 12.48], [-4.93, 8.55, 13.05], [0.99, 2.14, 15.44], [-4.93, 12.83, 16.01], [-6.93, 8.57, 17.83], [-4.94, 10.67, 18.47], [1.05, 4.18, 21.21], [-4.73, 10.64, 21.37], [0.98, 4.28, 7.27], [2.95, 6.41, 7.5], [0.98, 4.27, 10.09], [2.96, 6.41, 10.71], [0.99, 6.41, 12.48], [-4.93, 12.83, 13.05], [0.99, 6.41, 15.44], [2.96, 8.55, 16.01], [1.01, 4.25, 17.83], [2.96, 6.41, 18.45], [0.93, 8.42, 20.82], [-4.93, 14.97, 21.3], [0.98, 8.55, 7.27], [-0.99, 2.14, 7.5], [0.98, 8.55, 10.09], [-0.99, 2.14, 10.71], [0.99, 10.69, 12.48], [2.96, 8.55, 13.05], [0.99, 10.69, 15.44], [-0.99, 4.28, 16.01], [1.02, 8.56, 17.82], [-0.97, 2.15, 18.46], [-3.11, 4.38, 20.91], [-1.18, 2.19, 21.36], [-7.87, 8.55, 40.5], [-3.93, 4.28, 40.73], [-2.87, 14.08, 40.62], [-1.05, 3.01, 40.62], [-2.95, 6.41, 40.15], [-4.74, 7.19, 38.67], [-1.15, 5.63, 38.67], [-0.09, 2.6, 38.55], [-3.83, 14.5, 38.55], [-3.93, 4.27, 37.49], [-7.87, 8.55, 36.61], [-1.47, 3.21, 35.85], [-2.45, 13.9, 35.85], [-0.49, 5.35, 35.85], [-5.42, 7.49, 35.85], [-2.95, 6.41, 35.1], [-6.88, 10.69, 34.25], [-2.85, 3.82, 33.17], [-1.08, 13.29, 33.17], [-6.05, 7.75, 33.09], [0.16, 5.08, 33.09], [-2.95, 6.41, 31.09], [-4.91, 14.97, 31.09], [-1.8, 3.37, 31.09], [-2.12, 13.73, 31.1], [-7.88, 8.56, 31.1], [0.15, 5.08, 29.1], [-6.05, 7.75, 29.1], [-1.08, 13.29, 29.02], [-2.85, 3.82, 29.02], [-4.91, 14.97, 27.94], [-2.94, 6.42, 27.19], [-2.52, 13.9, 26.33], [-1.36, 3.17, 26.4], [-5.47, 7.49, 26.37], [-0.42, 5.34, 26.36], [-7.86, 8.53, 25.43], [-3.89, 4.29, 24.86], [-3.76, 14.53, 23.47], [-0.11, 2.61, 23.56], [-1.19, 5.71, 23.87], [-4.69, 7.13, 23.88], [-5.9, 12.83, 40.5], [-1.95, 8.56, 40.73], [-4.84, 9.81, 40.62], [0.92, 7.29, 40.62], [-0.98, 10.69, 40.15], [-2.77, 11.47, 38.67], [0.82, 9.91, 38.67], [1.88, 6.88, 38.55], [-5.8, 10.22, 38.55], [-1.96, 8.55, 37.49], [-5.9, 12.83, 36.61], [0.5, 7.48, 35.85], [-4.42, 9.62, 35.85], [1.49, 9.62, 35.85], [-3.44, 11.76, 35.85], [-0.97, 10.69, 35.1], [-4.91, 14.97, 34.25], [-0.88, 8.09, 33.17], [-3.05, 9.01, 33.17], [-4.08, 12.03, 33.09], [2.13, 9.36, 33.09], [-0.97, 10.69, 31.09], [-6.88, 10.69, 31.09], [0.17, 7.65, 31.09], [-4.1, 9.45, 31.1], [-5.91, 12.83, 31.1], [2.13, 9.36, 29.1], [-4.08, 12.02, 29.1], [-3.05, 9.01, 29.02], [-0.88, 8.1, 29.02], [-6.89, 10.69, 27.98], [-0.97, 10.7, 27.15], [-4.53, 9.67, 26.39], [0.57, 7.48, 26.35], [-3.42, 11.74, 26.32], [1.49, 9.64, 26.33], [1.96, 4.31, 25.42], [-1.99, 8.54, 24.86], [-5.79, 10.22, 23.56], [1.8, 6.86, 23.47], [0.82, 10.08, 23.78], [-2.77, 11.3, 23.78]], "relaxed_positions_A": [[-2.96, 4.28, 7.27], [-0.99, 6.41, 7.5], [-2.96, 4.27, 10.09], [-0.99, 6.41, 10.71], [-2.96, 6.41, 12.48], [-0.99, 4.28, 13.05], [-2.96, 6.41, 15.44], [-0.99, 8.55, 16.01], [-2.95, 4.26, 17.81], [-0.96, 6.4, 18.29], [-2.83, 8.48, 20.89], [-0.97, 6.31, 21.05], [-2.96, 8.55, 7.27], [-0.99, 10.69, 7.5], [-2.96, 8.55, 10.09], [-0.99, 10.69, 10.71], [-2.96, 10.69, 12.48], [-0.99, 8.55, 13.05], [-2.96, 10.69, 15.44], [-0.99, 12.83, 16.01], [-2.96, 8.57, 17.81], [-0.98, 10.69, 18.37], [-2.9, 12.93, 20.79], [-0.98, 10.69, 21.24], [-2.96, 12.83, 7.27], [-4.93, 6.41, 7.5], [-2.96, 12.83, 10.09], [-4.93, 6.41, 10.71], [-2.96, 14.97, 12.48], [-0.99, 12.83, 13.05], [-2.96, 14.97, 15.44], [-4.93, 8.55, 16.01], [-2.98, 12.81, 17.82], [-4.95, 6.43, 18.29], [-6.95, 8.62, 21.22], [-4.94, 6.52, 21.05], [-6.91, 8.55, 7.27], [-4.93, 10.69, 7.5], [-6.9, 8.55, 10.09], [-4.93, 10.69, 10.71], [0.99, 2.14, 12.48], [-4.93, 8.55, 13.05], [0.99, 2.14, 15.44], [-4.93, 12.83, 16.01], [-6.92, 8.56, 17.82], [-4.96, 10.67, 18.44], [1.04, 4.21, 21.21], [-4.74, 10.66, 21.35], [0.98, 4.28, 7.27], [2.95, 6.41, 7.5], [0.98, 4.27, 10.09], [2.96, 6.41, 10.71], [0.99, 6.41, 12.48], [-4.93, 12.83, 13.05], [0.99, 6.41, 15.44], [2.96, 8.55, 16.01], [1.01, 4.27, 17.83], [2.96, 6.41, 18.43], [0.94, 8.45, 20.79], [-4.93, 14.97, 21.28], [0.98, 8.55, 7.27], [-0.99, 2.14, 7.5], [0.98, 8.55, 10.09], [-0.99, 2.14, 10.71], [0.99, 10.69, 12.48], [2.96, 8.55, 13.05], [0.99, 10.69, 15.44], [-0.99, 4.28, 16.01], [1.01, 8.57, 17.82], [-0.95, 2.16, 18.44], [-3.08, 4.36, 20.89], [-1.17, 2.17, 21.35], [-7.87, 8.55, 40.52], [-3.93, 4.28, 40.76], [-2.87, 14.08, 40.65], [-1.05, 3.01, 40.65], [-2.95, 6.41, 40.18], [-4.74, 7.19, 38.7], [-1.15, 5.63, 38.7], [-0.09, 2.6, 38.57], [-3.83, 14.5, 38.57], [-3.93, 4.27, 37.52], [-7.88, 8.55, 36.63], [-1.47, 3.21, 35.88], [-2.45, 13.9, 35.88], [-0.49, 5.35, 35.88], [-5.42, 7.49, 35.88], [-2.95, 6.41, 35.13], [-6.89, 10.69, 34.27], [-2.85, 3.82, 33.2], [-1.08, 13.29, 33.2], [-6.05, 7.75, 33.11], [0.15, 5.08, 33.11], [-2.95, 6.41, 31.12], [-4.92, 14.97, 31.12], [-1.8, 3.37, 31.12], [-2.13, 13.73, 31.12], [-7.88, 8.56, 31.12], [0.15, 5.08, 29.13], [-6.05, 7.75, 29.13], [-1.08, 13.29, 29.04], [-2.85, 3.82, 29.04], [-4.92, 14.97, 27.94], [-2.95, 6.42, 27.23], [-2.51, 13.9, 26.34], [-1.36, 3.17, 26.4], [-5.47, 7.5, 26.45], [-0.42, 5.33, 26.44], [-7.86, 8.54, 25.48], [-3.89, 4.28, 24.86], [-3.76, 14.55, 23.47], [-0.1, 2.61, 23.57], [-1.21, 5.72, 23.88], [-4.69, 7.11, 23.88], [-5.9, 12.83, 40.52], [-1.96, 8.56, 40.76], [-4.84, 9.81, 40.65], [0.92, 7.29, 40.65], [-0.98, 10.69, 40.18], [-2.77, 11.47, 38.7], [0.82, 9.91, 38.7], [1.88, 6.88, 38.57], [-5.81, 10.22, 38.57], [-1.96, 8.55, 37.52], [-5.9, 12.83, 36.63], [0.5, 7.48, 35.88], [-4.42, 9.62, 35.88], [1.48, 9.62, 35.88], [-3.45, 11.76, 35.88], [-0.98, 10.69, 35.13], [-4.92, 14.97, 34.27], [-0.88, 8.09, 33.2], [-3.05, 9.01, 33.2], [-4.08, 12.03, 33.11], [2.12, 9.36, 33.11], [-0.98, 10.69, 31.12], [-6.89, 10.69, 31.12], [0.17, 7.65, 31.12], [-4.1, 9.45, 31.12], [-5.91, 12.83, 31.12], [2.12, 9.36, 29.13], [-4.08, 12.02, 29.13], [-3.05, 9.01, 29.04], [-0.88, 8.1, 29.04], [-6.89, 10.69, 28.02], [-0.98, 10.69, 27.17], [-4.54, 9.67, 26.4], [0.55, 7.49, 26.34], [-3.44, 11.75, 26.39], [1.48, 9.63, 26.39], [1.96, 4.29, 25.48], [-2.0, 8.55, 24.86], [-5.8, 10.23, 23.58], [1.8, 6.85, 23.47], [0.81, 10.08, 23.74], [-2.77, 11.3, 23.74]], "largest_force_eV_per_A": 0.045}, "run_times": ["structure search with the learned potential PET-MAD and D3 (156 atoms): 318 s on 16 vCPUs (AMD EPYC).", "r²SCAN+rVV10 relaxation of a slab in our DFT code, 4 runs (72 to 156 atoms): 79 to 579 s each on 16 vCPUs (AMD EPYC, Intel Xeon).", "r²SCAN+rVV10 single point of a slab in our DFT code (156 atoms): 330 s on 60 vCPUs (Intel Xeon).", "r²SCAN+rVV10 single point of a slab in our DFT code, 3 runs (72 to 84 atoms): 99 to 231 s each on 16 vCPUs (AMD EPYC, Intel Xeon).", "r²SCAN+rVV10 relaxation of a slab in our DFT code, 3 runs (72 to 156 atoms): 246 to 2,288 s each on 16 vCPUs (AMD EPYC).", "r²SCAN+rVV10 single point of a slab in our DFT code, 2 runs (156 atoms): 628 to 1,022 s each on 60 vCPUs (AMD EPYC, Intel Xeon).", "r²SCAN+rVV10 single point of a slab in our DFT code (72 atoms): 272 s on 16 vCPUs (AMD EPYC)."]}